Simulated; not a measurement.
{"formula": "RbLiPtBr6", "space_group": "P312", "property": "relaxed structure and formation energy", "method": {"name": "r²SCAN+rVV10", "program": "dft"}, "notes": ["A learned potential took the relaxation's first steps, and DFT finished it. No distortion of lower symmetry was looked for, except any that an order of spins or orbitals brings, so the crystal may be unstable against one.", "The values with spin–orbit coupling rest on a further run, with no atom moved. All the others leave it out.", "The hull is built from a list of measured and predicted phases of these elements, in the same method. Most of those were relaxed by a learned potential and then loosely by DFT, which in a few left the potential's cell as it was.", "In our tests the cohesive energies of 22 transition metals missed by 0.4 eV per atom on average, and a compound carries its elements' errors in proportion.", "The formation energy is relative to bcc Rb, bcc Li, fcc Pt and solid Br₂.", "Our list of phases has no other structure of this formula, so none was compared.", "In our tests on compounds of Rh, Ir, Pd, Pt or Au with oxygen or a halogen, the gap in r²SCAN+rVV10 was typically 30 to 50% narrower than HSE06's, which may itself be too wide.", "With spin–orbit coupling a gap in r²SCAN+rVV10 is usually too narrow, so it needn't be nearer the real one than the gap without."], "structure": {"cell": {"a": 6.658, "c": 7.603}, "sites": [["Rb", "1a", 0, 0, 0], ["Li", "1d", "1/3", "2/3", 0.5], ["Pt", "1f", "2/3", "1/3", 0.5], ["Br", "6l", 0.372, 0.021, 0.6894]], "relaxed_in": "r²SCAN+rVV10", "before_relaxation": {"source": "a calculated one from the Alexandria database", "space_group": "P312", "cell": {"a": 6.842, "c": 7.732}, "sites": [["Rb", "1a", 0, 0, 0], ["Li", "1d", "1/3", "2/3", 0.5], ["Pt", "1f", "2/3", "1/3", 0.5], ["Br", "6l", 0.3788, 0.0236, 0.6876]]}}, "values": {"formation_energy_eV_per_atom": -1.005, "energy_above_hull_meV_per_atom": 83, "cohesive_energy_eV_per_atom": 2.95, "band_gap_eV": 1.92, "gap_is_direct": false, "least_direct_gap_eV": 1.94, "density_g_per_cm3": 4.36, "volume_Å3_per_atom": 32.43, "magnetic_order": "none", "formation_energy_with_spin_orbit_eV_per_atom": -1.002, "band_gap_with_spin_orbit_eV": 1.79, "least_direct_gap_with_spin_orbit_eV": 1.81, "dimensions_of_bonding": 3, "is_polar": false, "nearest_neighbours_Å": {"Pt–Br": 2.48, "Li–Br": 2.66, "Rb–Br": 3.37}, "neighbours": {"Rb": "6 Br at 3.37 Å [RbBr₆ octahedron, angles 76 to 106°]", "Li": "6 Br at 2.66 Å [LiBr₆ octahedron, angles 80 to 94°]", "Pt": "6 Br at 2.48 Å [PtBr₆ octahedron, angles 87 to 94°]", "Br": "1 Pt at 2.48 Å, 1 Li at 2.66 Å and 1 Rb at 3.37 Å"}, "shortest_distances_of_other_pairs_Å": {"Li–Pt": 3.84}, "lowest_mixture_of_other_formulas": [{"formula": "Li2PtBr6", "space_group": "P-31m", "share_of_atoms": 0.5, "formation_energy_eV_per_atom": -0.987, "structure_is_by_analogy": true}, {"formula": "Rb2PtBr6", "space_group": "Fm-3m", "share_of_atoms": 0.5, "formation_energy_eV_per_atom": -1.187, "structure_is_by_analogy": true}], "energy_above_that_mixture_meV_per_atom": 83}, "notes_on_the_results": {"notes": ["Through its 6 Br, Li shares edges with 3 Pt. Through its 6 Br, Pt shares edges with 3 Li. That count leaves out Rb.", "No moments survive from a start with parallel spins.", "The band gap is indirect, from K to a point near k = (0.67, −0.33, 0.24). At their nearest, the two edges' k-points lie 0.20 Å⁻¹ apart. The least direct gap lies at a point near k = (0.67, −0.33, 0.13). Here k is in the reciprocal axes of the conventional cell."], "on_the_method": {"known_error": "On compounds with a large volume per atom in our tests, it missed measured formation enthalpies by 0.06 eV per atom and volumes by 1.7% on average. Its competing phases and elements may have used any of our builds. Put on one zero, their energies agreed within 0.13 meV per atom in nine of ten, but about one magnetic run in fifty ended in another state."}}, "run_times": {"relaxation_and_ground_state": ["The learned potential PET-MAD, first guess at the structure, which DFT may not use (9 atoms): 23 s on 4 vCPUs (Intel Xeon).", "r²SCAN+rVV10 single point, 3 runs (9 atoms): from 8 s (3×3×3 k-mesh) to 14 s (150 k-points) on 4 vCPUs (Intel Xeon), summing to 33 s.", "r²SCAN+rVV10 relaxation (9 atoms, 48 k-points, 5 steps): 13 s on 4 vCPUs (Intel Xeon).", "r²SCAN+rVV10 single point with band energies, 3 runs (9 atoms, 48 k-points): from 8 s (bands at 7 k-points) to 12 s (bands at 35 k-points) on 4 vCPUs (Intel Xeon), summing to 31 s.", "r²SCAN+rVV10+SOC single point with band energies, 2 runs (9 atoms, 3×3×3 k-mesh): 7 s (bands at 10 k-points) and 10 s (with a search for the band edges over many further k-points) on 16 vCPUs (Intel Xeon).", "Together these used 11 vCPU-minutes."]}}